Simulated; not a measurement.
{"formula": "Rb2PbGeCl6", "space_group": "P1", "property": "relaxed structure and formation energy", "method": {"name": "r²SCAN+rVV10", "program": "dft"}, "notes": ["A learned potential took the relaxation's first steps, and DFT finished it. No distortion of lower symmetry was looked for, except any that an order of spins or orbitals brings, so the crystal may be unstable against one.", "The values with spin–orbit coupling rest on a further run, with no atom moved. All the others leave it out. In our tests on four compounds of Pb, formation energies lay 0.12 eV per atom below measured enthalpies on average without the coupling, and 0.03 below with it.", "The hull is built from a list of measured and predicted phases of these elements, in the same method. Most of those were relaxed by a learned potential and then loosely by DFT, which in a few left the potential's cell as it was.", "Without spin–orbit coupling, which lowers free atoms of Tl, Pb, Bi and Po, the cohesive energy is too high.", "A label such as Rb1 counts that element's sites, in the structure's order.", "The formation energy is relative to bcc Rb, fcc Pb, diamond Ge and Cl₂ molecules.", "Our list of phases has no other structure of this formula, so none was compared.", "Without spin–orbit coupling, the gap in r²SCAN+rVV10 of a compound of Pb, Bi or Po can be far wider than the real one, as it is in PbTe and Bi₂Te₃.", "With spin–orbit coupling a gap in r²SCAN+rVV10 is usually too narrow, so it needn't be nearer the real one than the gap without."], "values": {"formation_energy_eV_per_atom": -1.641, "energy_above_hull_meV_per_atom": 50, "cohesive_energy_eV_per_atom": 3.31, "band_gap_eV": 1.95, "gap_is_direct": true, "least_direct_gap_eV": 1.95, "density_g_per_cm3": 3.6, "volume_Å3_per_atom": 30.58, "magnetic_order": "none", "formation_energy_with_spin_orbit_eV_per_atom": -1.611, "band_gap_with_spin_orbit_eV": 1.37, "least_direct_gap_with_spin_orbit_eV": 1.37, "dimensions_of_bonding": 3, "is_polar": true, "nearest_neighbours_Å": {"Ge–Cl": 2.54, "Pb–Cl": 2.77, "Rb–Cl": 3.3}, "neighbours": {"Rb1": "7 Cl at 3.30 to 3.72 Å [2 more Cl at 4.12 to 4.20 Å]", "Rb2": "8 Cl at 3.30 to 4.12 Å [4 more Cl at 4.25 to 4.38 Å]", "Pb": "6 Cl at 2.77 to 2.91 Å [PbCl₆ octahedron]", "Ge": "6 Cl at 2.54 to 2.73 Å [GeCl₆ octahedron]", "Cl1": "1 Ge at 2.57 Å, 1 Pb at 2.91 Å (Ge–Cl–Pb 171°) and 3 Rb (1 at 3.44, 1 at 3.63 and 1 at 3.77 Å)", "Cl2, Cl3, Cl5 and Cl6": "1 Ge at 2.54 to 2.73 Å, 1 Pb at 2.77 to 2.91 Å (Ge–Cl–Pb 149 to 151°) and 2 Rb at 3.30 to 3.45 Å", "Cl4": "1 Ge at 2.72 Å, 1 Pb at 2.79 Å (Ge–Cl–Pb 169°) and 4 Rb at 3.44 to 4.12 Å"}, "lowest_mixture_of_other_formulas": [{"formula": "RbGeCl3", "space_group": "P2_1/m", "share_of_atoms": 0.5, "formation_energy_eV_per_atom": -1.565, "structure_is_from": "the Materials Project"}, {"formula": "RbPb2Cl5", "space_group": "P2_1/c", "share_of_atoms": 0.32, "formation_energy_eV_per_atom": -1.698, "structure_is_by_analogy": true}, {"formula": "Rb3PbCl5", "space_group": "Pnma", "share_of_atoms": 0.18, "formation_energy_eV_per_atom": -2.031, "structure_is_from": "the Materials Project"}], "energy_above_that_mixture_meV_per_atom": 50}, "structure": {"cell": {"a": 7.392, "b": 7.544, "c": 7.62, "alpha": 59.76, "beta": 61.36, "gamma": 61.3}, "sites": [["Rb", "1a", 0, 0, 0], ["Rb", "1a", 0.4929, 0.5271, 0.4709], ["Pb", "1a", 0.7451, 0.7651, 0.7344], ["Ge", "1a", 0.246, 0.2695, 0.2321], ["Cl", "1a", 0.0158, 0.5303, 0.4402], ["Cl", "1a", 0.0902, 0.5456, 0.9265], ["Cl", "1a", 0.4113, 0.963, 0.5599], ["Cl", "1a", 0.4944, 0.9865, 0.0197], ["Cl", "1a", 0.562, 0.4253, 0.0526], ["Cl", "1a", 0.9244, 0.0992, 0.4225]], "relaxed_in": "r²SCAN+rVV10", "before_relaxation": {"source": "a calculated one from the Alexandria database", "space_group": "P1", "cell": {"a": 7.697, "b": 7.697, "c": 7.755, "alpha": 60.32, "beta": 60.82, "gamma": 60.83}, "sites": [["Rb", "1a", 0, 0, 0], ["Rb", "1a", 0.4648, 0.53, 0.4723], ["Pb", "1a", 0.7247, 0.7734, 0.7308], ["Ge", "1a", 0.2347, 0.2792, 0.2237], ["Cl", "1a", 0.0314, 0.5412, 0.4266], ["Cl", "1a", 0.0667, 0.538, 0.9415], ["Cl", "1a", 0.4143, 0.9557, 0.5538], ["Cl", "1a", 0.4499, 0.9717, 0.0319], ["Cl", "1a", 0.5442, 0.4084, 0.0339], ["Cl", "1a", 0.8882, 0.1007, 0.4575]]}}, "notes_on_the_results": {"notes": ["Through its 6 Cl, Pb shares corners with 6 Ge. Through its 6 Cl, Ge shares corners with 6 Pb. That count leaves out Rb.", "No moments survive from a start with parallel spins.", "The band gap is direct, at Γ."], "on_the_method": {"known_error": "On compounds with a large volume per atom in our tests, it missed measured formation enthalpies by 0.06 eV per atom and volumes by 1.7% on average. Its competing phases and elements may have used any of our builds. Put on one zero, their energies agreed within 0.13 meV per atom in nine of ten, but about one magnetic run in fifty ended in another state."}}, "run_times": {"relaxation_and_ground_state": ["The learned potential PET-MAD, first guess at the structure, which DFT may not use (10 atoms): 13 s on 4 vCPUs (AMD EPYC).", "r²SCAN+rVV10 single point, 2 runs (10 atoms, 3×3×3 k-mesh): 19 s and 35 s (spin-polarised) on 4 vCPUs (Intel Xeon).", "r²SCAN+rVV10 relaxation, 3 runs (10 atoms): from 13 s (5×5×5 k-mesh, 2 steps) to 16 s (3×3×3 k-mesh, 2 steps) on 16 vCPUs (Intel Xeon), summing to 45 s.", "r²SCAN+rVV10 single point with band energies (10 atoms, 3×3×3 k-mesh, bands at 154 k-points): 13 s on 16 vCPUs (Intel Xeon).", "r²SCAN+rVV10 single point with band energies (10 atoms, 3×3×3 k-mesh, bands at 7 k-points): 23 s on 4 vCPUs (Intel Xeon).", "r²SCAN+rVV10+SOC single point with band energies, 2 runs (10 atoms, 3×3×3 k-mesh): 17 s (with a search for the band edges over many further k-points) and 20 s (bands at 14 k-points) on 16 vCPUs (Intel Xeon).", "Together these used 31 vCPU-minutes."]}}